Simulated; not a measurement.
{"formula": "CaLaBi", "space_group": "I4/mmm", "property": "plasma frequency and Fermi velocity", "method": {"name": "r²SCAN+rVV10", "program": "The DFT code and BoltzTraP2 26.3.1", "known_error": "In our tests on 28 metals, its plasma frequencies missed the measured ones by 13% in the median and were mostly too high, most of all in the magnets Fe and FeSn, at 1.7 and 2.6 times the measured."}, "notes": ["BoltzTraP2 interpolated the bands from 264 irreducible k-points. The sums over the Fermi surface are at 300 K, without spin–orbit coupling. The plasma frequency is Drude's, unscreened. All electrons are taken to have one mean free path λ, which isn't calculated. Correlations that make electrons heavier are left out.", "These are the figures of the magnetic order that is given, and can change much with that order."], "caution": "The crystal's structure or ground state is in some doubt; see the notes after the results.", "structure": {"cell": {"a": 4.746, "c": 17.645}, "sites": [["Ca", "4c", 0, 0.5, 0], ["La", "4e", 0, 0, 0.1786], ["Bi", "4e", 0, 0, 0.3678]], "relaxed_in": "r²SCAN+rVV10", "starting_structure": "a calculated one from the Open Quantum Materials Database"}, "values": {"plasma_frequency_eV": 2.23, "rms_fermi_velocity_1e5_m_per_s": 3.73, "resistivity_times_mean_free_path_1e-16_ohm_m2": 37.4, "lowest_plasma_frequency_eV": 0.96, "highest_plasma_frequency_eV": 2.65, "resistivity_times_mean_free_path_along_best_axis_1e-16_ohm_m2": 26.4, "resistivity_times_mean_free_path_along_worst_axis_1e-16_ohm_m2": 226}, "ground_state": {"method": "r²SCAN+rVV10", "program": "dft", "energy_above_hull_meV_per_atom": 5, "magnetic_order": "antiferromagnetic"}, "notes_on_the_results": {"notes": ["The plasma frequency is 2.65 eV in the ab plane and 0.96 along c, with a root mean square of 2.23. On their own k-mesh, these sums have 0.46 states per eV and atom at the Fermi level.", "The resistivity times λ is 26.4 × 10⁻¹⁶ Ω m² in the ab plane and 226 along c, with a harmonic mean of 37.4.", "The remaining notes are on the crystal's structure and ground state.", "Only some starts reach its moments, and DFT often gives such a metal moments that the real one lacks, so this one's may not be real."]}, "run_times": {"this_property": ["r²SCAN+rVV10 single point with band energies, 5 runs (6 atoms, 512 k-points, spin-polarised): from 29 s (bands at 46 k-points) to 87 s (bands at 320 k-points) on 16 vCPUs (AMD EPYC), summing to 4.8 min.", "BoltzTraP2, band interpolation and Boltzmann transport, 3 runs (6 atoms): from 3 s (4 bands, 46 irreducible k-points) to 4 s (6 bands, 264 irreducible k-points) on 4 vCPUs (AMD EPYC), summing to 10 s.", "Together these used 78 vCPU-minutes."]}}